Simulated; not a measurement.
{"formula": "Y4PtS2", "space_group": "Cmcm", "property": "magnetic ground state among collinear orders", "method": {"name": "r²SCAN", "program": "dft", "known_error": "On metals with no moment on V to Ni or in an f shell in our tests, it told rightly whether a magnet has a net moment or is an antiferromagnet in 4 of 7, gave moments to 7 of 18 that have no magnetic order, and made weak magnets' moments several times too large. Its competing phases and elements may have used any of our builds. Put on one zero, their energies agreed within 0.13 meV per atom in nine of ten, but about one magnetic run in fifty ended in another state."}, "notes": ["The moments are spins alone, and a site's is that within a sphere whose radius is about 0.4 of its atom's shortest bond.", "A label such as Y2 counts that element's sites, in the structure's order.", "The values with spin–orbit coupling rest on a further run, with no atom moved and the spins started along c. All the others leave it out."], "caution": "Some of these results are doubtful; see the notes after them.", "values": {"magnetic_order": "ferromagnetic", "kind_of_order_is_decided_in_this_method": false, "net_moment_μB_per_formula_unit": 0.44, "magnetisation_T": 0.031, "site_moments_μB": {"Y2": 0.04, "Y3": 0.03}, "spin_polarisation_at_fermi_level_percent": -6, "with_spin_orbit": {"net_spin_moment_μB_per_formula_unit": 0.46}, "without_it_on_the_same_k_points": {"net_spin_moment_μB_per_formula_unit": 0.45}, "list_of_orders": [{"order": "parallel spins", "energy_meV_per_magnetic_atom": 0}, {"order": "no moments", "energy_meV_per_magnetic_atom": 4.1}]}, "structure": {"cell": {"a": 3.829, "b": 12.783, "c": 13.631}, "sites": [["Y", "4a", 0, 0, 0], ["Y", "4c", 0, 0.4473, 0.25], ["Y", "8f", 0, 0.2821, 0.6246], ["Pt", "4c", 0, 0.1099, 0.25], ["S", "8f", 0, 0.3618, 0.0614]], "relaxed_in": "r²SCAN", "starting_structure": "a calculated one from the Alexandria database"}, "ground_state": {"method": "r²SCAN", "program": "dft", "energy_above_hull_meV_per_atom": 13}, "notes_on_the_results": {"notes": ["By their coarse meshes of k-points, the list's energies can be several meV off.", "The polarisation is averaged over about 0.1 eV, and is negative since it favours the minority spin.", "The magnetic order is undecided, since the lowest states are too close to rank with confidence. One of them has no moments, and the values are for another. The pairs that S bridges at over 140° are Y–S–Y at 5.53 Å (179°). DFT often gives a metal weak moments that the real one lacks, so this one's may not be real.", "This is the lowest state found from eight collinear starts. The list's distances and energies, per magnetic atom, are from rougher runs with fewer k-points, on the structure relaxed from parallel spins. With the full k-points, and relaxed only where that promised a gain, the best other state lies 3.3 meV per magnetic atom higher. Most of the moment lies outside the spheres of the atoms that count as magnetic, so these energies aren't couplings between those atoms' spins. The atoms that count as magnetic here are 3/4 of the Y and all of the Pt."]}}